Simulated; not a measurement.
{"formula": "AgCdAlTe3", "space_group": "Cm", "property": "point defect", "of": {"defect": "Cd on Ag's site"}, "method": {"name": "HSE06 supercell at one k-point, with the atoms held where r²SCAN+rVV10 left them after a search in PBEsol, and corrected for its size", "program": "VASP 6.6.1, with our DFT code for the band gap and the permittivities, and pydefect 0.10.1 for the correction"}, "notes": ["Charges from +1 to −1 were calculated, in a supercell of 48 atoms whose images lie 10.9 Å apart. There, at one mean-value k-point, away from Γ, VASP relaxed twelve defect structures with PBEsol, and then, with r²SCAN+rVV10, the best at each charge that the defect held. A relaxation stops, often at its first step in the second functional, once it is predicted to gain under 4 meV more in the first or 8 meV in the second, and that gain is counted. One that runs out of steps may have up to 50 meV left. The size correction (after Kumagai and Oba) uses a static permittivity of 9.8 to 10.3 by axis.", "Only the nearest neighbours are listed, so longer bonds may be left out.", "A shallow level's depth isn't the hybrid's own, since the model takes its mass and permittivity from the study in r²SCAN.", "The remaining notes are on the crystal's structure and ground state.", "r²SCAN+rVV10 puts Cu's and Ag's filled d levels too high, so such a compound's gap is typically 0.6 to 1.1 eV too narrow, and can close."], "structure": {"cell": {"a": 14.828, "b": 4.427, "c": 6.434, "beta": 115.74}, "sites": [["Ag", "2a", 0, 0, 0], ["Cd", "2a", 0.3283, 0, 0.3257], ["Al", "2a", 0.6595, 0, 0.6421], ["Te", "2a", 0.1602, 0, 0.8833], ["Te", "2a", 0.5014, 0, 0.2558], ["Te", "2a", 0.8242, 0, 0.5899]], "relaxed_in": "r²SCAN+rVV10", "starting_structure": "a calculated one, made by putting other elements into a structure from the Materials Project or the Crystallography Open Database and relaxing it with the learned potential PET-OMat"}, "values": {"host_band_gap_eV": 1.32, "stable_charges": [1, 0], "transition_levels": [{"charges": "+1/0", "above_valence_band_eV": 1.3, "below_conduction_band_eV": 0.02, "kind": "shallow donor"}]}, "ground_state": {"method": "r²SCAN+rVV10", "program": "our DFT code", "energy_above_hull_meV_per_atom": 20, "magnetic_order": "none"}, "notes_on_the_results": {"notes": ["VASP then ran HSE06 on three of the defect's structures and on the perfect cell, with the atoms held. Those are the states that were stable in r²SCAN or might become so, and the hybrid hasn't tested any other charge. The valence-band top is the perfect cell's highest level, moved by r²SCAN's step from its k-point to the true top, and the gap of 1.3 eV is HSE06's by our DFT code. These values leave out spin–orbit coupling, which narrows the ground state's gap by 0.07 eV.", "As the Fermi level rises through the gap, the defect's charge goes from +1 to 0. (+1/0) is shallow: no deeper state of its electron was found, and a hydrogen-like model with a calculated band mass of 0.15 free-electron masses binds it by roughly 0.02 eV. No negative state was found to be stable in the gap (though the crossing (+1/−1) lies only 0.33 eV inside the conduction band).", "Counting from the valence-band top, the study from r²SCAN+rVV10's energies, in the same gap, has (+1/0) shallow, about 0.02 eV from the conduction-band bottom by a hydrogen-like model.", "At a charge of +1, it has 4 Te at 2.80 to 2.88 Å, where Ag had 4 Te at 2.75 to 2.79 Å."], "on_the_method": {"known_error": "This sort of defect wasn't checked systematically, but donors' levels deeper than 0.1 eV were 0.3 eV from measured ones on average, and anion vacancies' 0.5 eV."}}, "run_times": {"this_property": ["Our DFT code, r²SCAN single point, 2 runs (6 atoms): 5 s (48 k-points) and 29 s (192 k-points) on 4 vCPUs.", "Our DFT code, r²SCAN single point with band energies (6 atoms, 135 k-points, bands at 164 k-points): 17 s on 16 vCPUs (Intel Xeon).", "Our DFT code, r²SCAN single point with band energies (6 atoms, 135 k-points, bands at 21 k-points): 22 s on 4 vCPUs (Intel Xeon Platinum 8488C).", "Our DFT code, HSE06 single point with band energies (6 atoms, 72 k-points, bands at 2 k-points): 77 s on 16 vCPUs (AMD EPYC).", "Our DFT code, HSE06 single point (6 atoms, 72 k-points): 59 s on 16 vCPUs (AMD EPYC).", "Our DFT code, r²SCAN single point with band energies (6 atoms, 135 k-points, bands at 4 k-points): 14 s on 4 vCPUs (AMD EPYC).", "Our DFT code, r²SCAN DFPT Γ-point phonons, permittivity and Born charges with their ground state (6 atoms, 135 k-points, further k-points of its own for the field's response): 66 s on 16 vCPUs (AMD EPYC).", "pydefect, finite-size charge corrections, 20 runs: 1 to 4 s each on 4 vCPUs, summing to 50 s.", "Its runs, timed or not, include those on the perfect crystal, and the semilocal search for the defect's structures."]}}